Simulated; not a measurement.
{"formula": "HgCrCl2", "space_group": "C2/m", "property": "band gap", "method": {"name": "HSE06, without phonons or spin–orbit coupling, but for the values that name the coupling", "program": "dft", "known_error": "In our tests on 44 magnetic insulators of 3d metals, HSE06 missed the measured gap, mostly an edge of absorption, by 0.7 eV on average, and was usually too wide."}, "notes": ["Whether the gap is direct is judged in the zone of the magnetic cell, which is twice as large as the crystal's primitive cell and folds its bands.", "Excitations within a partly filled d shell can absorb light far below this gap.", "That is with the moments along c, and is only an estimate, since a magnet's band edges may be other states in the two methods.", "The remaining notes are on the crystal's structure and ground state.", "The crystal's structure is within 0.1 Å of space group Immm.", "r²SCAN+U+rVV10 can choose the wrong magnetic order, or give one to a crystal that really has none."], "caution": "The crystal's structure or ground state is in some doubt; see the notes after the results.", "values": {"band_gap_eV": 2.72, "gap_type": "indirect", "least_direct_gap_eV": 2.89, "band_gap_with_spin_orbit_eV": 2.72, "sizes_of_the_largest_moments_within_atomic_spheres_μB": {"Cr": 3.31}}, "structure": {"cell": {"a": 10.773, "b": 5.841, "c": 6.766, "beta": 108.36}, "sites": [["Hg", "4i", 0.001, 0, 0.2486], ["Cr", "4i", 0.5, 0, 0.2478], ["Cl", "4i", 0.3379, 0, 0.9188], ["Cl", "4i", 0.3405, 0, 0.42]], "relaxed_in": "r²SCAN+U+rVV10 (U = 1 eV on Cr)", "starting_structure": "a calculated one from the Alexandria database"}, "ground_state": {"method": "r²SCAN+U+rVV10", "program": "dft", "energy_above_hull_meV_per_atom": 58, "band_gap_eV": 1.91, "band_gap_with_spin_orbit_eV": 1.91, "magnetic_order": "antiferromagnetic"}, "notes_on_the_results": {"notes": ["Spin–orbit coupling doesn't change the gap in r²SCAN+U+rVV10 on this structure, and so is taken not to change HSE06's.", "The remaining notes are on the crystal's structure and ground state.", "The crystal's relaxation began in space group Cm with 4 atoms in the primitive cell, and didn't keep that symmetry.", "The pattern of the opposed spins is in doubt, since the order that was lowest in rougher runs seems to lack a change of structure by which the ground state gained.", "Against the structure on which the magnetic orders were first compared, the lowest one's relaxation strains the crystal by up to 19.4% and shifts atoms by up to 0.66 Å."]}, "run_times": {"this_property": ["HSE06 single point with band energies (16 atoms, 18 k-points, bands at 11 k-points, spin-polarised): 3.3 min on 16 vCPUs (Intel Xeon)."]}}